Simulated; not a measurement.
{"material": "amorphous Si₀.₇In₀.₃O₁.₈₅ on 4H-SiC", "family": "amorphous insulators on GaN and silicon carbide", "design": {"channel": "4H-SiC", "host": "Si", "guest": "In", "share": 0.3, "nitrogen": 0}, "what": "one cell of amorphous Si₀.₇In₀.₃O₁.₈₅", "formula": "In12O74Si28", "method": "Quenched from the melt with the learned potential PET-MAD, which also gave the vibrations, and relaxed with its cell in r²SCAN (our DFT code). The gap with vibrations is from one snapshot, so its difference from the gap at rest is noisy. A gap is at Γ. It passes over one filled level for every 20 anions, and up to as many empty ones that are spread over fewer than ten atoms. The optical permittivity is from r²SCAN in VASP.", "check_against_measurements": {"summary": "Barriers for holes were compared with 18 photoemission values from three groups, mostly of simple oxides on GaN. A change of insulator within one group's values was 0.63 eV off, against 1.03 eV for predicting no change, but among the metal oxides alone it was hardly better than predicting no change. Barriers for electrons failed the same check (1.6 eV off, no better than no change), and oxynitrides, the interface's own dipole and the other properties are unchecked.", "properties": {"barrier for holes": {"bar": "missed, with an error in a change of 0.63 eV, where 0.5 was allowed and predicting no change gives 1.03", "least_change_taken_as_resolved": "0.65 eV"}}, "failed": {"barrier for electrons": "an error in a change of 1.63 eV, against a bar of 0.50 and 1.60 for predicting no change"}}, "known_limit": "Against 12 measured cases on GaN and SiC, ten of this method's conduction edges were within about 0.8 eV, as often high as low. MgO's was about 3 eV too low, and that of an oxide of Al and Ti 1.5 eV too high. So a change in the barrier for electrons between insulators was no better than predicting none.", "caveats": ["By our own rule, a cell is partly crystallised if its cations' strongest Bragg peak is over half a perfect crystal's. Glassy ones have 0.15 to 0.4 of it, and some lie between.", "The hybrid's gaps of these glasses can miss those of real films by about 2 eV either way. Silica's is 9.9 eV against a measured 8.9 (Afanas'ev and Stesmans, 2000), and MgO's barriers on GaN are 2.3 eV for holes and 0.1 for electrons, against a measured 1.2 and 2.8 (Supardan and colleagues, 2019)."], "quench_ps": 13.8, "partly_crystallised": false, "density_g_cm3": 3.336, "optical_permittivity_zz": 2.549, "gap_ev": {"r2scan": 3.248, "hse06": 4.379, "dielectric_dependent_pbe0": 6.584, "dielectric_dependent_pbe0_with_vibrations": 6.329}, "cations": {"In": {"anions_around": 4.75, "median_bond_angstrom": 2.113}, "Si": {"anions_around": 4.0, "median_bond_angstrom": 1.622}}, "largest_force_left_ev_angstrom": 0.048, "structure_from_learned_potential": {"lattice_angstrom": [[11.95, 0.0, 0.0], [0.0, 11.95, 0.0], [0.0, 0.0, 11.95]], "sites_fractional": [["O", 0.9952, 0.1799, 0.2818], ["O", 0.6358, 0.2547, 0.4543], ["O", 0.2144, 0.8089, 0.9487], ["Si", 0.0304, 0.552, 0.5806], ["O", 0.521, 0.1553, 0.6157], ["Si", 0.2563, 0.9405, 0.6295], ["Si", 0.5827, 0.1359, 0.4966], ["O", 0.8734, 0.5276, 0.2596], ["Si", 0.8469, 0.8191, 0.3594], ["O", 0.8214, 0.3245, 0.3591], ["O", 0.9521, 0.7708, 0.4264], ["O", 0.7388, 0.8235, 0.4401], ["O", 0.8279, 0.9811, 0.901], ["O", 0.465, 0.7623, 0.7303], ["O", 0.228, 0.756, 0.327], ["Si", 0.7956, 0.6942, 0.9703], ["In", 0.4344, 0.0675, 0.9526], ["Si", 0.499, 0.8585, 0.6439], ["O", 0.5785, 0.2489, 0.2141], ["Si", 0.3394, 0.3635, 0.812], ["O", 0.7752, 0.6087, 0.0767], ["In", 0.446, 0.1461, 0.236], ["In", 0.3526, 0.9705, 0.4115], ["Si", 0.6918, 0.4239, 0.6917], ["O", 0.0765, 0.6041, 0.3002], ["O", 0.3157, 0.327, 0.3124], ["O", 0.2256, 0.0706, 0.6436], ["O", 0.0055, 0.4576, 0.855], ["Si", 0.4614, 0.8004, 0.2085], ["O", 0.0742, 0.9561, 0.8564], ["O", 0.84, 0.2108, 0.537], ["O", 0.1827, 0.6744, 0.124], ["In", 0.6065, 0.6696, 0.7643], ["O", 0.3657, 0.2051, 0.0487], ["O", 0.6575, 0.5497, 0.2497], ["O", 0.5588, 0.1329, 0.8405], ["Si", 0.8473, 0.9395, 0.0313], ["O", 0.9146, 0.0079, 0.5548], ["In", 0.1156, 0.7658, 0.4547], ["O", 0.2891, 0.4146, 0.0686], ["O", 0.1518, 0.2413, 0.1071], ["In", 0.5632, 0.4043, 0.1809], ["O", 0.6417, 0.3005, 0.7257], ["O", 0.5921, 0.5101, 0.7072], ["O", 0.9831, 0.1958, 0.9018], ["Si", 0.1972, 0.6472, 0.2549], ["Si", 0.7802, 0.6117, 0.2102], ["In", 0.0626, 0.3122, 0.8064], ["In", 0.6752, 0.9942, 0.821], ["O", 0.5104, 0.0383, 0.1139], ["O", 0.959, 0.5258, 0.467], ["O", 0.2815, 0.4329, 0.7124], ["Si", 0.8074, 0.0847, 0.5825], ["O", 0.7985, 0.0851, 0.7177], ["Si", 0.2728, 0.7275, 0.037], ["Si", 0.2588, 0.2861, 0.0338], ["O", 0.2891, 0.091, 0.294], ["O", 0.2051, 0.9086, 0.5055], ["O", 0.3669, 0.7894, 0.1115], ["O", 0.2261, 0.8649, 0.7338], ["O", 0.5786, 0.8257, 0.144], ["O", 0.88, 0.9399, 0.3072], ["O", 0.4373, 0.9003, 0.2908], ["O", 0.8856, 0.297, 0.1427], ["Si", 0.6006, 0.9412, 0.0775], ["In", 0.1756, 0.2217, 0.2989], ["O", 0.3896, 0.9359, 0.5982], ["O", 0.7957, 0.452, 0.776], ["O", 0.537, 0.8107, 0.5217], ["O", 0.4798, 0.6853, 0.2783], ["O", 0.0987, 0.4333, 0.6048], ["Si", 0.9836, 0.5154, 0.3358], ["O", 0.8023, 0.7334, 0.2599], ["In", 0.9548, 0.0577, 0.7993], ["O", 0.6233, 0.6304, 0.446], ["Si", 0.3793, 0.501, 0.0101], ["O", 0.5658, 0.9354, 0.9455], ["O", 0.692, 0.0557, 0.5165], ["Si", 0.2312, 0.4068, 0.589], ["O", 0.2354, 0.273, 0.5699], ["O", 0.8569, 0.804, 0.0247], ["O", 0.2977, 0.4659, 0.487], ["O", 0.8796, 0.6314, 0.8842], ["O", 0.4142, 0.2662, 0.7619], ["Si", 0.6578, 0.7464, 0.5151], ["O", 0.3278, 0.6201, 0.9752], ["O", 0.9507, 0.0078, 0.0821], ["Si", 0.2008, 0.9137, 0.8623], ["O", 0.1108, 0.1395, 0.4602], ["Si", 0.9215, 0.3002, 0.2706], ["O", 0.2902, 0.0103, 0.8904], ["O", 0.1269, 0.6428, 0.5668], ["O", 0.0538, 0.193, 0.681], ["O", 0.7085, 0.7181, 0.6339], ["O", 0.7301, 0.9751, 0.0936], ["Si", 0.1507, 0.1682, 0.588], ["Si", 0.5572, 0.5948, 0.3373], ["Si", 0.3397, 0.452, 0.3572], ["In", 0.9827, 0.1734, 0.071], ["O", 0.2344, 0.3042, 0.8903], ["In", 0.9693, 0.0483, 0.3985], ["O", 0.0255, 0.3864, 0.306], ["O", 0.6811, 0.7224, 0.9075], ["O", 0.9452, 0.578, 0.6799], ["O", 0.4908, 0.0914, 0.4083], ["O", 0.593, 0.9402, 0.6888], ["O", 0.2827, 0.5442, 0.2779], ["Si", 0.9054, 0.5297, 0.8003], ["Si", 0.5375, 0.2162, 0.7349], ["O", 0.7441, 0.4098, 0.5633], ["O", 0.4888, 0.5158, 0.085], ["Si", 0.7594, 0.3048, 0.4796], ["O", 0.4783, 0.4793, 0.3473], ["O", 0.4123, 0.4406, 0.8923]]}, "structure_after_r2scan": {"lattice_angstrom": [[11.716, -0.416, -0.33], [-0.416, 11.996, 0.103], [-0.33, 0.103, 11.882]], "sites_fractional": [["O", 0.0003, 0.1802, 0.2998], ["O", 0.6313, 0.2466, 0.4495], ["O", 0.2013, 0.7862, 0.937], ["Si", 0.0408, 0.5485, 0.5897], ["O", 0.4988, 0.1605, 0.6067], ["Si", 0.2341, 0.939, 0.622], ["Si", 0.5668, 0.1315, 0.4958], ["O", 0.861, 0.536, 0.2689], ["Si", 0.8491, 0.8149, 0.3614], ["O", 0.8202, 0.314, 0.3474], ["O", 0.9083, 0.7323, 0.4513], ["O", 0.7369, 0.863, 0.4134], ["O", 0.8262, 0.9531, 0.8789], ["O", 0.4577, 0.7241, 0.6696], ["O", 0.2185, 0.7853, 0.3501], ["Si", 0.7944, 0.6781, 0.9641], ["In", 0.4462, 0.0612, 0.9399], ["Si", 0.468, 0.8472, 0.6164], ["O", 0.5522, 0.2566, 0.226], ["Si", 0.3574, 0.3676, 0.8294], ["O", 0.7601, 0.6044, 0.0776], ["In", 0.4463, 0.1149, 0.2203], ["In", 0.3364, 0.9424, 0.3816], ["Si", 0.7104, 0.4198, 0.674], ["O", 0.0664, 0.6246, 0.3129], ["O", 0.3035, 0.3527, 0.3315], ["O", 0.2527, 0.0712, 0.6475], ["O", 0.0256, 0.4554, 0.8657], ["Si", 0.4662, 0.8079, 0.1881], ["O", 0.0706, 0.9368, 0.8337], ["O", 0.841, 0.2118, 0.5354], ["O", 0.1833, 0.6984, 0.1418], ["In", 0.6143, 0.674, 0.7314], ["O", 0.3678, 0.1811, 0.0476], ["O", 0.6477, 0.5676, 0.2643], ["O", 0.5669, 0.1279, 0.8276], ["Si", 0.8613, 0.9227, 0.011], ["O", 0.9042, 0.0117, 0.5669], ["In", 0.0784, 0.7691, 0.4612], ["O", 0.3063, 0.3879, 0.0882], ["O", 0.1562, 0.224, 0.1078], ["In", 0.523, 0.4098, 0.2123], ["O", 0.6432, 0.3019, 0.7067], ["O", 0.6278, 0.5177, 0.6812], ["O", 0.9839, 0.1871, 0.8957], ["Si", 0.1923, 0.6727, 0.2744], ["Si", 0.771, 0.618, 0.2118], ["In", 0.0654, 0.3113, 0.8062], ["In", 0.6654, 0.9794, 0.7958], ["O", 0.5479, 0.0518, 0.0981], ["O", 0.9706, 0.5055, 0.4741], ["O", 0.3091, 0.4516, 0.7344], ["Si", 0.8006, 0.0893, 0.5856], ["O", 0.7922, 0.092, 0.7206], ["Si", 0.2622, 0.714, 0.0337], ["Si", 0.2665, 0.265, 0.0368], ["O", 0.2784, 0.0825, 0.2877], ["O", 0.1311, 0.9263, 0.5237], ["O", 0.3848, 0.7696, 0.08], ["O", 0.2345, 0.8624, 0.7321], ["O", 0.5922, 0.8384, 0.1454], ["O", 0.9466, 0.9124, 0.3304], ["O", 0.4168, 0.9166, 0.2394], ["O", 0.889, 0.2755, 0.138], ["Si", 0.622, 0.947, 0.0673], ["In", 0.1857, 0.2196, 0.3032], ["O", 0.3436, 0.8958, 0.556], ["O", 0.8188, 0.4277, 0.766], ["O", 0.53, 0.8506, 0.4949], ["O", 0.4788, 0.7121, 0.2854], ["O", 0.1115, 0.4365, 0.6302], ["Si", 0.9785, 0.517, 0.3397], ["O", 0.8004, 0.7445, 0.25], ["In", 0.9572, 0.0482, 0.7919], ["O", 0.6261, 0.6686, 0.4556], ["Si", 0.372, 0.4976, 0.0293], ["O", 0.5738, 0.9297, 0.9375], ["O", 0.6732, 0.0536, 0.5322], ["Si", 0.2469, 0.4207, 0.6136], ["O", 0.26, 0.2886, 0.6022], ["O", 0.8661, 0.7884, 0.0167], ["O", 0.301, 0.4868, 0.509], ["O", 0.8786, 0.6085, 0.8917], ["O", 0.4287, 0.2746, 0.7786], ["Si", 0.6554, 0.7977, 0.5021], ["O", 0.2856, 0.5905, 0.9891], ["O", 0.9752, 0.993, 0.0567], ["Si", 0.1975, 0.8993, 0.8581], ["O", 0.136, 0.1568, 0.4734], ["Si", 0.9254, 0.2916, 0.2683], ["O", 0.2879, 0.9947, 0.9074], ["O", 0.1336, 0.6475, 0.5653], ["O", 0.076, 0.1851, 0.6897], ["O", 0.7022, 0.7945, 0.6314], ["O", 0.7585, 0.9696, 0.0817], ["Si", 0.1789, 0.1747, 0.6045], ["Si", 0.5564, 0.6211, 0.3458], ["Si", 0.331, 0.4758, 0.3787], ["In", 0.9819, 0.1609, 0.0671], ["O", 0.2455, 0.3, 0.8954], ["In", 0.9994, 0.043, 0.4298], ["O", 0.0205, 0.3988, 0.2945], ["O", 0.6832, 0.7072, 0.8883], ["O", 0.9599, 0.5774, 0.6882], ["O", 0.4801, 0.0735, 0.4019], ["O", 0.5191, 0.9405, 0.7014], ["O", 0.2746, 0.5728, 0.3039], ["Si", 0.9211, 0.5193, 0.8068], ["Si", 0.5359, 0.2165, 0.7276], ["O", 0.756, 0.4082, 0.5458], ["O", 0.4718, 0.5385, 0.1184], ["Si", 0.7615, 0.2999, 0.4681], ["O", 0.4723, 0.5056, 0.3678], ["O", 0.4283, 0.4445, 0.9212]]}, "run_times": ["r²SCAN and HSE06 on the channel's crystal in our DFT code (8 atoms): 8 s on 16 vCPUs (Intel Xeon).", "melt, quench and vibrations of the glass with PET-MAD, 6 runs (114 atoms): 982 to 2,433 s each on 4 vCPUs (AMD EPYC, Intel Xeon).", "r²SCAN relaxation of the glass in our DFT code, 6 runs (114 atoms): 169 to 871 s each on 16 vCPUs (AMD EPYC).", "levels of the glass in our DFT code, once with HSE06 and twice with dielectric-dependent PBE0, 6 runs (114 atoms): 224 to 429 s each on 16 vCPUs (AMD EPYC, Intel Xeon).", "melt and quench of the insulator on the channel with PET-MAD, 10 runs (294 atoms): 911 to 2,021 s each on 16 vCPUs (AMD EPYC, Intel Xeon).", "r²SCAN relaxation of the stack in our DFT code, 10 runs (390 atoms): 237 to 1,287 s each on 16 vCPUs (AMD EPYC, Intel Xeon)."]}